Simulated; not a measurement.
{"formula": "HfRh4Ga3", "space_group": "P4/mmm", "property": "relaxed structure and formation energy", "method": {"name": "r²SCAN", "program": "dft", "known_error": "On alloys and other crystals with few anions or none in our tests, it missed measured formation enthalpies by 0.05 eV per atom and volumes by 1.5% on average. Its competing phases and elements may have used any of our builds. Put on one zero, their energies agreed within 0.13 meV per atom in nine of ten, but about one magnetic run in fifty ended in another state."}, "notes": ["A learned potential took the relaxation's first steps, and DFT finished it. No distortion of lower symmetry was looked for, except any that an order of spins or orbitals brings, so the crystal may be unstable against one.", "The values with spin–orbit coupling rest on a further run, with no atom moved. All the others leave it out.", "The hull is built from a list of measured and predicted phases of these elements, in the same method. Most of those were relaxed by a learned potential and then loosely by DFT, which in a few left the potential's cell as it was.", "In our tests the cohesive energies of 22 transition metals missed by 0.4 eV per atom on average, and a compound carries its elements' errors in proportion.", "The states at the Fermi level are averaged over about 0.1 eV.", "A label such as Ga1 counts that element's sites, in the structure's order.", "The formation energy is relative to hcp Hf, fcc Rh and α-Ga.", "Our list of phases has no other structure of this formula, so none was compared."], "values": {"formation_energy_eV_per_atom": -0.851, "energy_above_hull_meV_per_atom": 2, "cohesive_energy_eV_per_atom": 5.43, "band_gap_eV": 0.0, "states_at_fermi_level_per_eV_per_atom": 0.35, "unenhanced_sommerfeld_coefficient_mJ_per_K2_per_mol_of_atoms": 0.83, "density_g_per_cm3": 11.51, "volume_Å3_per_atom": 14.41, "magnetic_order": "none", "formation_energy_with_spin_orbit_eV_per_atom": -0.85, "band_gap_with_spin_orbit_eV": 0.0, "states_at_fermi_level_with_spin_orbit_per_eV_per_atom": 0.36, "dimensions_of_bonding": 3, "is_polar": false, "nearest_neighbours_Å": {"Rh–Ga": 2.6, "Hf–Rh": 2.72}, "neighbours": {"Hf": "8 Rh at 2.72 Å and 4 Ga at 2.96 Å", "Rh": "6 Ga (4 at 2.60 and 2 at 2.72 Å), 2 Hf at 2.72 Å and 5 Rh (4 at 2.96 and 1 at 3.10 Å)", "Ga1": "8 Rh at 2.60 Å and 4 Ga at 2.96 Å", "Ga2": "8 Rh at 2.72 Å and 4 Hf at 2.96 Å", "Ga3": "8 Rh at 2.60 Å and 4 Ga at 2.96 Å"}, "lowest_mixture_of_other_formulas": [{"formula": "RhGa", "space_group": "Pm-3m", "share_of_atoms": 0.5, "formation_energy_eV_per_atom": -0.727, "structure_is_from": "the Materials Project"}, {"formula": "Rh2HfGa", "space_group": "I4/mmm", "share_of_atoms": 0.5, "formation_energy_eV_per_atom": -0.979, "structure_is_from": "OQMD"}], "energy_above_that_mixture_meV_per_atom": 2}, "structure": {"cell": {"a": 4.189, "c": 6.569}, "sites": [["Hf", "1a", 0, 0, 0], ["Rh", "4i", 0, 0.5, 0.2644], ["Ga", "1b", 0, 0, 0.5], ["Ga", "1c", 0.5, 0.5, 0], ["Ga", "1d", 0.5, 0.5, 0.5]], "relaxed_in": "r²SCAN", "before_relaxation": {"source": "a calculated one from the Alexandria database", "space_group": "P4/mmm", "cell": {"a": 4.217, "c": 6.661}, "sites": [["Hf", "1a", 0, 0, 0], ["Rh", "4i", 0, 0.5, 0.2625], ["Ga", "1b", 0, 0, 0.5], ["Ga", "1c", 0.5, 0.5, 0], ["Ga", "1d", 0.5, 0.5, 0.5]]}}, "notes_on_the_results": {"notes": ["The relaxed crystal is itself among the listed phases, one from Alexandria.", "No lower state came from starting with parallel spins."]}, "run_times": {"relaxation_and_ground_state": ["The learned potential PET-MAD, first guess at the structure, which DFT may not use (8 atoms): 9 s on 4 vCPUs (Intel Xeon).", "r²SCAN single point, 5 runs (8 atoms): from 7 s (294 k-points, light settings) to 14 s (720 k-points) on 4 vCPUs (AMD EPYC), summing to 53 s.", "r²SCAN relaxation (8 atoms, 384 k-points, 5 steps): 17 s on 4 vCPUs (AMD EPYC).", "r²SCAN relaxation (8 atoms, 720 k-points, 4 steps): 9 s on 16 vCPUs (AMD EPYC).", "r²SCAN single point with band energies (8 atoms, 384 k-points, bands at 186 k-points): 11 s on 4 vCPUs (AMD EPYC).", "r²SCAN single point with density of states (8 atoms, 245 k-points, 1,960-point k-mesh for the density of states): 13 s on 4 vCPUs (AMD EPYC).", "r²SCAN+SOC single point with density of states (8 atoms, 245 k-points, 1,960-point k-mesh for the density of states): 23 s on 16 vCPUs (AMD EPYC).", "Together these used 15 vCPU-minutes."]}}